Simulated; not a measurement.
{"formula": "PdAg4Au3", "space_group": "C2/m", "property": "optical response and colour of a metal", "method": {"name": "r²SCAN", "program": "dft", "known_error": "In our tests on 21 metals, its reflectance near 633 nm missed the measured one by 4 percentage points in the median, but by 19 to 28 in copper, TiN and AuAl₂, and in an earlier test by 38 in VN."}, "notes": ["The spectrum is that of independent particles, without local fields or spin–orbit coupling. The free electrons' damping isn't calculated, but taken as 0.1 eV. The transitions between bands are smeared by 0.1 eV, and their lifetimes, which would smooth peaks and dips, are left out.", "A reflectance is a flat surface's at normal incidence, and the colour is that of its mirror reflection in daylight. They and ε are means over polarisations. The film is free-standing and has that mean ε, and the sunlight is AM1.5G. The sphere is far smaller than the wavelength, and a value for a range is a mean over photon energy.", "r²SCAN puts the filled d bands of Ag and Au too high, so any transitions from them begin too low, in a true metal by some tenths of an eV.", "The lowest plasmon is taken as the first energy at which ε₁ rises through zero with an ε₂ under 2, or under 5 if that zero is sharp."], "structure": {"cell": {"a": 19.553, "b": 2.918, "c": 4.934, "beta": 104.46}, "sites": [["Pd", "2a", 0, 0, 0], ["Ag", "4i", 0.1237, 0, 0.4625], ["Ag", "4i", 0.3774, 0, 0.035], ["Au", "2d", 0, 0.5, 0.5], ["Au", "4i", 0.2499, 0, 0.2493]], "relaxed_in": "r²SCAN", "starting_structure": "a calculated one from the Alexandria database"}, "values": {"unscreened_plasma_energy_of_free_electrons_eV": 7.51, "least_unscreened_plasma_energy_over_polarisations_eV": 7.22, "polarisation_of_plasmon_and_onset": "none, as they are those of the mean ε", "lowest_plasmon_eV": null, "interband_onset_eV": null, "reflectance_percent": {"450 nm": 53, "550 nm": 64, "633 nm": 72, "650 nm": 74}, "permittivity_at_633_nm": {"ε1": -11, "ε2": 8.4}, "interband_ε2": {"0.5 eV": 50, "0.75 eV": 16, "1 eV": 11, "1.25 eV": 8.7, "1.5 eV": 9.2, "2 eV": 7.6, "3 eV": 6.5, "5 eV": 4.4}, "plasmonic_quality_−ε1/ε2_at_633_nm": 1.3, "colour_CIELAB": {"L*": 84, "a*": 1, "b*": 10, "C*": 11}, "sunlight_absorbed_by_an_opaque_piece_percent": 24, "daylight_through_a_10_nm_film_percent": 41, "width_of_hyperbolic_range_eV": 0.0, "absorption_of_a_small_sphere_in_water_um2_per_um3": {"400 to 700 nm": 31, "700 to 1350 nm": 3.0}, "mean_interband_ε2_from_800_to_2500_nm": 15}, "ground_state": {"method": "r²SCAN", "program": "dft", "energy_above_hull_meV_per_atom": 24, "magnetic_order": "none"}, "notes_on_the_results": {"notes": ["The free electrons' plasma energy is 7.51 eV (7.8 at 16° from c, 7.5 along b and 7.2 at 30° from a). The mean ε₁ first rises through zero at 6.18 eV, but with an ε₂ of 3.3 that is too damped to count as a plasmon. With such a loss a zero counts only if its width is under a fifth of its energy, and this one's width is more than that energy. The mean ε has no plasmon up to 24 eV.", "The mean ε₂ of the transitions between bands is already over 1 at 0.3 eV, the lowest energy that is looked at, so no onset is given.", "At 633 nm, depending on the polarisation, the reflectance runs from 71 to 74%, a contrast of 3 points.", "The absorption of a small sphere of it in water has no strong, clear peak between 0.5 and 5 eV, but rises to 87 μm² per μm³ by 5 eV. The sphere's plasmon needs ε₁ near −3.5 and a small ε₂.", "From 5.95 eV to 6.37 eV, ε₁ is negative for one polarisation and positive for another. But to count as hyperbolic it has to be larger in size than ε₂ in both, and no such range is 0.05 eV wide. Within that stretch it comes nearest at 6.18 eV, where ε is −0.13 + 3.4i along b and 0.13 + 3.4i at 13° from c."]}, "run_times": {"this_property": ["r²SCAN single point with independent-particle optics (8 atoms, 405 k-points, 125 bands, k·p interpolation between the k-points): 3.4 min on 4 vCPUs (AMD EPYC)."]}}